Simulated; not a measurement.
{"formula": "NbV2B6", "space_group": "P6/mmm", "property": "electric field gradients and quadrupole couplings", "method": {"name": "r²SCAN", "program": "dft", "known_error": "In our tests on 74 crystals, 83 quadrupole couplings of various elements lay typically 10% from the measured ones, and within 25% four times in five, though small ones can be far off."}, "notes": ["The gradients are for atoms at rest. Vzz is the tensor's principal value of largest size. A coupling is the size of eQVzz/h, for the isotope's tabulated quadrupole moment Q (Stone, IAEA, INDC(NDS)-0833, 2021)."], "caution": "Some of these results are doubtful; see the notes after them.", "values": {"sites": {"Nb": {"Vzz_1e21_V_per_m2": 3.17, "asymmetry": 0.0, "isotope": "93Nb", "quadrupole_coupling_size_MHz": 24.5, "highest_NQR_line_MHz": 4.09}, "V": {"Vzz_1e21_V_per_m2": 2.2, "asymmetry": 0.0, "isotope": "51V", "quadrupole_coupling_size_MHz": 2.77, "highest_NQR_line_MHz": 0.593}, "B": {"Vzz_1e21_V_per_m2": -0.34, "asymmetry": 0.42, "Vzz_axis": "at right angles to c (towards a neighbouring B)", "isotope": "11B", "quadrupole_coupling_size_MHz": 0.331, "highest_NQR_line_MHz": 0.17}}}, "structure": {"cell": {"a": 5.249, "c": 3.135}, "sites": [["Nb", "1a", 0, 0, 0], ["V", "2c", "1/3", "2/3", 0], ["B", "6k", 0.338, 0, 0.5]], "relaxed_in": "r²SCAN", "starting_structure": "a calculated one from the Alexandria database"}, "ground_state": {"method": "r²SCAN", "program": "dft", "energy_above_hull_meV_per_atom": 32, "magnetic_order": "none"}, "notes_on_the_results": {"notes": ["By Löwdin's projections, B's p orbital along the axis of Vzz holds 0.88 electrons, and the two across it 0.88 each on average. These counts move charge from anions to cations, so they compare only between sites with like neighbours, and to about 0.03 electron. In our tests an imbalance of under 0.2 electron followed the gradient poorly.", "At Nb and V, a coarser mesh of k-points may change the gradient by up to a quarter, or by 0.04 × 10²¹ V/m² where it is small."]}, "run_times": {"this_property": ["r²SCAN single point with electric field gradients (9 atoms, 6,656 k-points): 8 s on 16 vCPUs (AMD EPYC).", "r²SCAN single point with electric field gradients (9 atoms, 2,880 k-points): 12 s on 4 vCPUs (AMD EPYC).", "r²SCAN single point (9 atoms, 1,600 k-points): 10 s on 4 vCPUs (AMD EPYC).", "Together these used 3.6 vCPU-minutes."]}}